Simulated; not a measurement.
{"formula": "CuInW2O8", "space_group": "C2/c", "property": "point defect", "of": {"defect": "O vacancy", "site": ["O", "8f", 0.1292, 0.3178, 0.1024]}, "method": {"name": "DD-RSH-CAM supercell at one k-point, with the atoms held where r²SCAN left them after a search in PBEsol, and corrected for its size", "program": "VASP 6.6.1, with our DFT code for the band gap and the permittivities, and pydefect 0.10.1 for the correction", "known_error": "Seven anion vacancies' levels were 0.2 eV from measured ones on average."}, "notes": ["The remaining notes are on the crystal's structure and ground state.", "r²SCAN puts Cu's and Ag's filled d levels too high, so such a compound's gap is typically 0.8 to 1.5 eV too narrow, and can close."], "caution": "Some of these results are doubtful; see the notes after them.", "structure": {"cell": {"a": 9.583, "b": 11.667, "c": 4.97, "beta": 91.46}, "sites": [["Cu", "4e", 0, 0.1554, 0.25], ["In", "4e", 0, 0.6619, 0.25], ["W", "8f", 0.2412, 0.0883, 0.7474], ["O", "8f", 0.1187, 0.1877, 0.5963], ["O", "8f", 0.1292, 0.3178, 0.1024], ["O", "8f", 0.1454, 0.4474, 0.5618], ["O", "8f", 0.1419, 0.0502, 0.0563]], "relaxed_in": "r²SCAN", "starting_structure": "a measured one from the Crystallography Open Database"}, "values": {"host_band_gap_eV": 2.51, "stable_charges": [2, 1, 0], "further_charges_may_be_stable": true, "transition_levels": [{"charges": "+2/+1", "above_valence_band_eV": 0.7, "below_conduction_band_eV": 1.82}, {"charges": "+1/0", "above_valence_band_eV": 1.54, "below_conduction_band_eV": 0.97}]}, "ground_state": {"method": "r²SCAN", "program": "our DFT code", "energy_above_hull_meV_per_atom": 0, "magnetic_order": "none"}, "notes_on_the_results": {"notes": ["Charges from +2 to 0 were calculated, in a supercell of 96 atoms whose images lie 9.9 Å apart. There, at one mean-value k-point, away from Γ, VASP relaxed nine defect structures with PBEsol, and then, with r²SCAN, the best at each charge that the defect held. A relaxation stops, often at its first step in the second functional, once it is predicted to gain under 4 meV more in the first or 8 meV in the second, and that gain is counted. One that runs out of steps may have up to 50 meV left. The size correction (after Kumagai and Oba) uses a static permittivity of 14 to 22 by axis. Of three sites it is on the one that is lowest at a charge of +2, by 0.15 and 0.22 eV in PBEsol. Its other charges were started only there, and on another site its levels may differ. Of the four sites that O has, only three were calculated.", "VASP then ran DD-RSH-CAM on three of the defect's structures and on the perfect cell, with the atoms held. Those are the states that were stable in r²SCAN or might become so, and the hybrid hasn't tested any other charge. The valence-band top is the perfect cell's highest level, moved by r²SCAN's step from its k-point to the true top, and the gap of 2.5 eV is DD-RSH-CAM's by our DFT code. These values leave out spin–orbit coupling, which hardly changes the ground state's gap. DD-RSH-CAM's share of exact exchange falls from 100% at short range to 13% at long range, which is the inverse of the crystal's electronic permittivity, and is half way between at 0.4 Å. Where a band edge is made of d levels whose shell isn't full, DD-RSH-CAM's gap can be far too wide: by 1 to 3 eV in the monoxides from MnO to NiO (Liu et al., 2020, J. Phys.: Condens. Matter 32, 015502). In our tests it is 0.7 eV too wide in TiO₂, whose shell is empty, and in LiCoO₂, whose cobalt has no moment, it is 6.5 eV where HSE06 gives 4.2. In our tests DD-RSH-CAM gives Cu₂O its measured gap, but makes those of CuCl, CuBr and CuI 0.5 to 0.8 eV too wide.", "As the Fermi level rises through the gap, the defect's charge goes from +2 to +1, then 0. (+2/+1) lies 0.70 eV above the valence-band top and 1.82 eV below the conduction-band bottom. (+1/0) lies 1.54 eV above the valence-band top and 0.97 eV below the conduction-band bottom. No negative state was found to be stable in the gap.", "Counting from the valence-band top, the study from r²SCAN's energies, in HSE06's gap of 1.7 eV, has (+2/0) at 0.48 eV. That puts (+2/0) 1.20 eV below HSE06's conduction-band bottom.", "At a charge of +2, its nearest W (at first 1.80 Å away) moves about 0.5 Å outwards, and its nearest In (at first 2.13 Å away) moves about 0.1 Å outwards. At a charge of +1, with one unpaired electron and 64% of the atoms' spin on one Cu, its nearest W (at first 1.80 Å away) moves about 0.3 Å outwards, and its nearest In (at first 2.13 Å away) moves about 0.3 Å inwards. At a charge of 0, its nearest W (at first 1.80 Å away) moves about 0.2 Å outwards, and its nearest In (at first 2.13 Å away) moves about 0.8 Å inwards.", "At a charge of +1, DD-RSH-CAM leaves a force of 1.7 eV/Å, net of any in the perfect cell, on an atom, so that state might gain up to some tenths of an eV by relaxing.", "No run was made at a negative charge, since the search stops where PBEsol shows no level of the defect's own for more electrons, so such a state isn't ruled out."]}, "run_times": {"this_property": ["Our DFT code, r²SCAN DFPT permittivity and Born charges with their ground state (24 atoms, 80 k-points, further k-points of its own for the field's response): 4.1 min on 16 vCPUs (AMD EPYC).", "Our DFT code, RPA@r²SCAN dielectric matrix at one q-point with its ground state (24 atoms, 2 k-points, 1,159 empty bands, 150 eV screening cutoff): 29 s on 16 vCPUs (AMD EPYC).", "Our DFT code, DD-RSH-CAM single point (24 atoms, 54 k-points): 3.2 min on 16 vCPUs (AMD EPYC).", "Our DFT code, DD-RSH-CAM's screened stand-in single point with band energies (24 atoms, 54 k-points, bands at 4 k-points): 5.0 min on 16 vCPUs (AMD EPYC).", "Our DFT code, r²SCAN single point (24 atoms, 36 k-points): 14 s on 4 vCPUs (AMD EPYC).", "Our DFT code, HSE06 single point with band energies (24 atoms, 54 k-points, bands at 4 k-points): 4.3 min on 16 vCPUs (AMD EPYC).", "Our DFT code, r²SCAN single point with band energies (24 atoms, 90 k-points, bands at 4 k-points): 10 s on 16 vCPUs (AMD EPYC).", "Our DFT code, r²SCAN DFPT Γ-point phonons, permittivity and Born charges with their ground state (24 atoms, 80 k-points, further k-points of its own for the field's response): 4.9 min on 16 vCPUs (AMD EPYC).", "pydefect, finite-size charge corrections, 10 runs: 2 s each on 4 vCPUs (Intel Xeon), summing to 20 s.", "Its runs, timed or not, include those on the perfect crystal, and the semilocal search for the defect's structures."]}}